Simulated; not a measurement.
{"formula": "CuB2S4O16", "space_group": "P-1", "property": "band gap", "method": {"name": "HSE06, without phonons or spin–orbit coupling", "program": "dft", "known_error": "In our tests on nine magnetic oxides of copper, HSE06's gap was always wider than the measured one, by 1.4 eV on average."}, "notes": ["The least direct gap is taken within one spin.", "HSE06's band edges were sought on its k-mesh, at points where the ground state's bands lie at or near their edges, and where its own levels pointed to a narrower gap. So a place that symmetry doesn't fix is usually taken from those bands, and is only rough.", "Excitations within a partly filled d shell can absorb light far below this gap.", "Coordinates of k are in the reciprocal axes of the conventional cell.", "The remaining notes are on the crystal's structure and ground state.", "r²SCAN can choose the wrong magnetic order, or give one to a crystal that really has none."], "caution": "The crystal's structure or ground state is in some doubt; see the notes after the results.", "structure": {"cell": {"a": 5.309, "b": 7.207, "c": 7.932, "alpha": 73.2, "beta": 70.86, "gamma": 85.66}, "sites": [["Cu", "1a", 0, 0, 0], ["B", "2i", 0.0985, 0.2752, 0.4644], ["S", "2i", 0.0918, 0.4208, 0.7501], ["S", "2i", 0.2815, 0.9918, 0.2945], ["O", "2i", 0.0909, 0.0721, 0.1967], ["O", "2i", 0.0818, 0.7349, 0.1046], ["O", "2i", 0.1076, 0.4229, 0.2923], ["O", "2i", 0.1795, 0.7942, 0.4336], ["O", "2i", 0.215, 0.3554, 0.5731], ["O", "2i", 0.282, 0.1203, 0.4174], ["O", "2i", 0.299, 0.4906, 0.7921], ["O", "2i", 0.4522, 0.033, 0.8125]], "relaxed_in": "r²SCAN", "starting_structure": "a measured one from the Crystallography Open Database"}, "values": {"band_gap_eV": 4.45, "gap_type": "indirect, but nearly direct", "valence_top_at": "near k = (0.5, 0.33, 0.33)", "conduction_bottom_at": "zone-boundary point k = (0.5, 0, 0)", "least_direct_gap_eV": 4.46, "least_direct_gap_at": "near k = (0.5, 0.33, 0.33)", "sizes_of_the_largest_moments_within_atomic_spheres_μB": {"Cu": 0.81}}, "ground_state": {"method": "r²SCAN", "program": "dft", "energy_above_hull_meV_per_atom": 0, "band_gap_eV": 1.71, "magnetic_order": "ferromagnetic", "kind_of_order_is_decided_in_this_method": false}, "notes_on_the_results": {"notes": ["Both edges belong to the minority spin.", "The remaining notes are on the crystal's structure and ground state.", "The magnetic order is undecided, since the lowest states are too close to rank with confidence."]}, "run_times": {"this_property": ["HSE06 single point with band energies (23 atoms, 36 k-points, bands at 2 k-points, spin-polarised): 2.7 min on 16 vCPUs (AMD EPYC)."]}}